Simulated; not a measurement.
{"formula": "C12H12AgCuN3O7", "space_group": "P-1", "property": "orbital make-up of the electronic states", "method": {"name": "r²SCAN+rVV10, with Löwdin's projections of the states", "program": "our DFT code", "known_error": "In our tests on 61 crystals, our DFT code and VASP agreed within 0.05 eV on a centre and 1 point on a share nine times in ten, but another choice of orbitals often changes a share by 10 to 60% of itself, and typically moves a centre by 0.1 eV, or by 0.3 for an early metal's d and 0.7 for a metal's p."}, "notes": ["Our DFT code projects the states on free atoms' orbitals, made orthogonal by Löwdin's method, and our own script averages over energy, so counts and shares are approximate.", "A shell's centre is the mean energy of the middle 80% of its filled states, over all its element's atoms, and its marks are the means around their 10% and 90% points. Its count includes its share of the bonds, so a formally empty shell has one too.", "What a shell has below the lowest energy that is counted, as in the 2s bands of N, O and F, is left out, so its count can be short.", "Energies are from the valence-band top, and states are counted down to −12 eV. A shell may have gaps between its marks, so its centre is a mean and needn't be a level. Weight in a distant band can pull a mark far out, and the centre too.", "The shares of the highest filled and the lowest empty state are means over any states that are degenerate with them. Those within 0.3 eV can differ, since a flatter band nearby can outweigh that state.", "The rest of the states lies in shells that aren't named, such as most elements' outer s, or in no orbital, as between the atoms. Most metals' empty p shells aren't projected on, so their neighbours' counts and shares take in part of that weight.", "The remaining notes are on the crystal's structure and ground state.", "Without a U, the gap in r²SCAN+rVV10 of a compound with moments on an open d shell can be several times too narrow.", "r²SCAN+rVV10 can choose the wrong magnetic order, or give one to a crystal that really has none."], "caution": "The crystal's structure or ground state is in some doubt; see the notes after the results.", "structure": {"cell": {"a": 7.651, "b": 8.145, "c": 13.369, "alpha": 90.1, "beta": 99.33, "gamma": 116.65}, "sites": [["Ag", "2i", 0.0831, 0.0984, 0.3184], ["Cu", "2i", 0.1, 0.5553, 0.8338], ["C", "2i", 0.0734, 0.6703, 0.354], ["C", "2i", 0.0814, 0.879, 0.1161], ["C", "2i", 0.0849, 0.7794, 0.0314], ["C", "2i", 0.0911, 0.3051, 0.0447], ["C", "2i", 0.1186, 0.3556, 0.6323], ["C", "2i", 0.1354, 0.29, 0.5391], ["C", "2i", 0.2507, 0.7753, 0.4354], ["C", "2i", 0.2641, 0.7651, 0.0293], ["C", "2i", 0.2724, 0.2907, 0.0287], ["C", "2i", 0.2943, 0.4369, 0.7091], ["C", "2i", 0.432, 0.8536, 0.1173], ["C", "2i", 0.4862, 0.4599, 0.6837], ["O", "2i", 0.1022, 0.6063, 0.276], ["O", "2i", 0.1041, 0.3977, 0.1232], ["O", "2i", 0.1763, 0.8027, 0.7464], ["O", "2i", 0.2874, 0.6817, 0.9576], ["O", "2i", 0.2948, 0.4896, 0.7976], ["O", "2i", 0.2984, 0.0191, 0.647], ["O", "2i", 0.4366, 0.8391, 0.6838], ["N", "2i", 0.0845, 0.9649, 0.1861], ["N", "2i", 0.151, 0.2371, 0.4621], ["N", "2i", 0.3074, 0.8873, 0.6914], ["H", "2i", 0.2348, 0.8777, 0.4805], ["H", "2i", 0.235, 0.1521, -0.0013], ["H", "2i", 0.2705, 0.6783, 0.4872], ["H", "2i", 0.3377, 0.3841, 0.9714], ["H", "2i", 0.3837, 0.8423, 0.4017], ["H", "2i", 0.3814, 0.33, 0.0987], ["H", "2i", 0.3805, 0.8056, 0.1884], ["H", "2i", 0.3978, 0.4931, 0.2489], ["H", "2i", 0.4703, 0.3317, 0.649], ["H", "2i", 0.4473, 0.1782, 0.8911], ["H", "2i", 0.4859, 1.0032, 0.1222], ["H", "2i", 0.4706, 0.4368, 0.3718]], "relaxed_in": "r²SCAN+rVV10", "starting_structure": "a measured one from the Crystallography Open Database"}, "values": {"filled_shells": {"Ag 4d": {"electrons_per_atom": 9.8, "centre_eV": -1.98, "lower_mark_eV": -4.1, "upper_mark_eV": -0.7}, "Cu 3d": {"electrons_per_atom": 9.2, "centre_eV": -2.19, "lower_mark_eV": -4.8, "upper_mark_eV": -0.7}, "C 2p": {"electrons_per_atom": 2.6, "centre_eV": -5.48, "lower_mark_eV": -9.4, "upper_mark_eV": -2.2}, "O 2p": {"electrons_per_atom": 4.6, "centre_eV": -4.19, "lower_mark_eV": -8.6, "upper_mark_eV": -0.9}, "N 2p": {"electrons_per_atom": 3.0, "centre_eV": -5.33, "lower_mark_eV": -8.2, "upper_mark_eV": -1.9}, "H 1s": {"electrons_per_atom": 0.6, "centre_eV": -5.19, "lower_mark_eV": -8.8, "upper_mark_eV": -3.7}}, "shares_within_0.3_eV_of_the_valence_band_top_percent": {"O 2p": 58, "Cu 3d": 20, "Ag 4d": 9, "C 2p": 7, "N 2p": 2, "the rest": 3}, "shares_within_0.3_eV_of_the_conduction_band_bottom_percent": {"Cu 3d": 59, "O 2p": 28, "C 2p": 7, "H 1s": 1, "the rest": 5}, "shares_of_the_highest_filled_state_percent": {"O 2p": 55, "Cu 3d": 24, "Ag 4d": 11, "C 2p": 5, "N 2p": 2, "the rest": 3}, "shares_of_the_lowest_empty_state_percent": {"Cu 3d": 60, "O 2p": 28, "C 2p": 6, "H 1s": 1, "the rest": 5}, "other_spins_edge_below_the_valence_band_top_eV": 0.13, "other_spins_edge_above_the_conduction_band_bottom_eV": 1.07, "top_and_bottom_have_opposite_spins": false}, "ground_state": {"method": "r²SCAN+rVV10", "program": "our DFT code", "energy_above_hull_meV_per_atom": 371, "magnetic_order": "ferromagnetic", "kind_of_order_is_decided_in_this_method": false}, "notes_on_the_results": {"notes": ["The remaining notes are on the crystal's structure and ground state.", "Its volume ends 5% smaller than in the measured structure from which it began. The calculation leaves out thermal and zero-point expansion.", "The magnetic order is undecided, since the lowest states are too close to rank with confidence."]}, "run_times": {"this_property": ["Our DFT code, r²SCAN+rVV10 single point with density of states (72 atoms, 48 k-points, 360-point k-mesh for the density of states, spin-polarised): 9.2 min on 16 vCPUs (AMD EPYC)."]}}